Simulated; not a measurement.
{"material": "amorphous SiO₂/largely crystalline HfO₂ with an oxide layer of 75% Sm and 25% Ga", "family": "dipole layers between amorphous silica and largely crystalline hafnia", "design": {"dopant": "Sm", "codopant": "Ga", "share": 25}, "added_cations_1e14_per_cm2": {"Ga": 1.81, "Sm": 5.44}, "method": "Learned potentials made this structure. NEP89 quenched the two films, and PET-MAD relaxed them, and then, with every mass set to 25 u, melted the middle of the stack at 5000 K, held it at 3200 K for 4.5 ps, cooled it to 1400 K in 9 ps and then to 100 K, and relaxed it. r²SCAN in our DFT code at 500 eV (PAW, Γ point, dipole correction) then relaxed it for up to 12 steps, towards 0.12 eV/Å. Atoms tagged 0 stayed where the potentials put them, and those tagged 2 moved as one body. The undoped stacks' and crystalline oxides' values were calculated beforehand in our DFT code, with the same PAW files. A threshold shift is the vacuum step of a blank, which is the same stack with a layer of HfO₂, less this stack's. The learned potential is poor for open 4f shells, so it melted Y in place of Sm, and only the DFT relaxation tells the two apart. There Sm is trivalent, with its 4f electrons held in the core, so their levels are left out of the gap.", "check_against_measurements": "This method missed its check: for six elements, differences between mean shifts were 0.32 V off, where 0.25 was allowed and predicting no change gives 0.44. That supports a large change's direction, and not its size. The other quantities are unchecked. No measured shift was compared for Ga. No measured shift was compared for Sm.", "limits": "There is no silicon channel, gate metal or fixed charge, and the layer was put at the interface by hand. The potentials have no explicit long-range electrostatics. PET-MAD's energies favour large dipoles more than r²SCAN's do, so it probably exaggerates differences between layers. The slab's free faces can set its gap. The melt's height is fixed by an assumed volume for each oxide, which the added thickness mostly repeats.", "note": "This is one small glass. Its step scatters from glass to glass by 0.6 to 1.2 V, depending on the layer, so only the mean of many is a prediction. A state's shares are as our DFT code divides it among the atoms, and another division would give other shares.", "caution": "Some of these results are doubtful; see the notes after them.", "zero_of_the_shifts": "The blank only adds HfO₂ to HfO₂, which should shift nothing, yet its vacuum step lies 0.26 ± 0.05 V from that of the stack with no layer, for an unknown cause. So the zero of these shifts is unsure by about that much, and those from the blank were mostly more negative than the measured ones.", "threshold_shift_of_all_cells_V": {"mean": -0.354, "standard_error": 0.072, "cells": 126, "mean_from_the_stack_with_no_layer": -0.102}, "r2SCAN": {"vacuum_step_hafnia_less_silica_eV": -1.683, "slab_gap_eV": 3.436, "highest_filled_state_shares": {"Si": 0.03, "O": 0.95, "Hf": 0.0, "Sm": 0.02, "Ga": 0.01}, "lowest_empty_state_shares": {"Si": 0.0, "O": 0.39, "Hf": 0.61, "Sm": 0.0, "Ga": 0.0}, "threshold_shift_V": 1.062, "largest_force_left_eV_per_angstrom": 0.088, "dopants": {"Ga": {"effective_coordination_number": 4.43, "oxygen_bond_angstrom": 1.905, "share_of_its_oxygens_on_Si": 0.75, "share_of_its_oxygens_on_Hf": 0.38}, "Sm": {"effective_coordination_number": 6.35, "oxygen_bond_angstrom": 2.358, "share_of_its_oxygens_on_Si": 0.34, "share_of_its_oxygens_on_Hf": 0.76}}, "Si_O_Si_bridges": 39, "oxygens_on_one_Si": 17, "O_O_bonds": 0}, "structure_from_the_learned_potentials": {"cell_angstrom": [10.5, 10.5, 30.0], "elements": "Si O O Si Si O O O O Si O O O Si O Si O Si O O O O Si O Si Si Si Si O O Si O O O Si Si Si Si O O O O Si O O O Si O O O O O O O O Si O O O O O O O O O Si O Si O Si O Si O O O Hf O O Hf O Hf Hf Hf O O Hf Hf O Hf O O O Hf O Hf O O O O O Hf Hf O O Hf O Hf O O O O O O Hf Hf O O Hf O O O O O Hf O Hf O O O Hf O Hf O O O Hf Hf O O Hf O O O O O Sm Sm O O O O Sm Sm O O O O Ga O Sm Ga O O Sm", "tags": "01111010111010101101110001110011001101001000010100111111110111100010000121221121212121122221121111212221221111211112212212112222221221121211212111111111111111111111", "positions_angstrom": [[6.169, 8.598, 8.82], [2.439, 10.268, 14.147], [9.898, 3.068, 10.216], [8.36, 9.557, 10.38], [9.731, 3.993, 14.382], [3.147, 6.063, 7.061], [3.844, 6.238, 11.007], [7.966, 6.501, 6.318], [5.171, 8.235, 10.045], [1.859, 4.137, 15.887], [6.768, 2.453, 13.525], [3.481, 0.656, 8.481], [8.52, 5.055, 14.673], [1.668, 5.991, 7.751], [1.861, 5.25, 17.063], [1.436, 3.488, 6.452], [4.78, 9.786, 13.058], [3.803, 0.441, 13.556], [7.749, 8.847, 9.011], [4.472, 1.312, 14.737], [5.108, 1.215, 10.477], [1.337, 7.316, 11.665], [9.06, 3.06, 6.798], [9.16, 4.525, 7.442], [2.323, 1.757, 8.668], [10.321, 4.254, 11.266], [6.072, 3.74, 12.911], [2.19, 6.212, 10.783], [2.502, 4.258, 5.439], [5.231, 5.897, 5.661], [8.555, 6.648, 10.094], [0.722, 4.576, 14.834], [0.892, 1.212, 9.19], [1.892, 6.64, 9.231], [5.389, 6.948, 10.992], [10.403, 7.913, 12.113], [6.396, 6.218, 6.805], [1.67, 9.722, 15.428], [6.425, 4.864, 7.742], [9.197, 1.808, 7.831], [9.967, 3.775, 12.769], [5.918, 7.503, 7.66], [6.14, 3.351, 7.165], [2.119, 2.193, 7.116], [5.834, 2.175, 8.235], [2.991, 2.669, 9.915], [3.899, 4.96, 6.088], [5.918, 7.268, 12.464], [10.445, 3.09, 5.857], [4.702, 3.563, 6.416], [3.947, 8.632, 18.769], [3.267, 1.402, 12.33], [1.378, 4.801, 11.112], [5.451, 5.585, 16.689], [7.082, 4.794, 12.21], [4.021, 2.227, 11.166], [4.836, 3.457, 11.845], [9.104, 0.442, 10.039], [7.493, 2.953, 6.282], [5.532, 4.686, 14.185], [9.384, 5.534, 10.892], [6.948, 6.526, 10.237], [9.347, 8.112, 10.732], [9.209, 6.753, 8.649], [0.376, 6.528, 6.83], [5.028, 0.92, 8.899], [7.388, 9.576, 11.604], [9.854, 1.72, 9.313], [5.696, 10.062, 8.399], [9.309, 6.097, 7.2], [1.32, 4.409, 7.812], [5.031, 4.382, 15.68], [7.321, 10.143, 22.744], [7.356, 8.784, 18.693], [2.067, 2.407, 24.509], [5.571, 3.779, 23.034], [9.398, 7.078, 13.102], [9.442, 5.461, 17.279], [3.823, 6.362, 24.137], [2.052, 8.486, 20.814], [2.07, 3.777, 23.036], [5.579, 9.908, 18.652], [9.07, 9.029, 23.036], [7.565, 10.075, 14.299], [5.573, 5.217, 24.56], [8.869, 10.234, 18.97], [9.064, 4.896, 19.134], [7.319, 7.617, 22.552], [0.323, 6.364, 24.137], [0.318, 7.616, 22.552], [9.07, 7.658, 24.51], [5.613, 8.858, 20.85], [10.398, 1.388, 16.59], [5.572, 10.467, 24.559], [2.012, 4.633, 18.994], [2.187, 0.027, 16.787], [7.494, 3.587, 18.917], [9.126, 3.556, 20.94], [2.068, 7.657, 24.512], [8.588, 0.715, 17.196], [2.07, 9.028, 23.038], [7.322, 6.364, 24.136], [3.815, 7.616, 22.553], [1.983, 1.027, 20.609], [0.321, 1.114, 24.134], [0.32, 10.142, 22.746], [0.286, 2.153, 20.382], [7.353, 6.156, 18.676], [0.218, 3.533, 18.905], [1.57, 2.643, 16.46], [0.317, 2.365, 22.55], [3.461, 5.892, 19.452], [4.056, 0.78, 19.079], [9.102, 8.854, 14.465], [7.291, 7.47, 20.327], [9.07, 10.467, 24.56], [3.814, 2.365, 22.55], [7.433, 2.334, 20.451], [0.322, 4.893, 22.747], [2.071, 10.466, 24.56], [5.557, 0.194, 16.902], [5.568, 2.409, 24.505], [2.076, 3.594, 20.858], [4.009, 7.524, 20.445], [2.073, 5.216, 24.561], [3.821, 1.115, 24.135], [9.068, 2.409, 24.506], [3.821, 4.892, 22.746], [5.568, 7.658, 24.508], [9.071, 3.779, 23.034], [5.511, 3.191, 20.783], [7.321, 1.115, 24.133], [3.82, 10.141, 22.746], [8.987, 8.882, 20.857], [5.663, 6.295, 20.583], [5.57, 9.029, 23.035], [3.654, 2.229, 20.413], [7.316, 2.368, 22.549], [0.26, 0.882, 18.603], [0.112, 7.646, 20.482], [9.072, 5.217, 24.56], [9.005, 6.333, 20.609], [7.322, 4.894, 22.744], [3.596, 3.317, 18.651], [6.902, 0.694, 19.501], [0.455, 7.063, 17.102], [5.534, 4.824, 18.877], [5.644, 3.063, 16.429], [0.076, 8.758, 18.756], [7.314, 7.577, 14.444], [10.409, 9.293, 12.89], [7.666, 6.411, 16.405], [3.834, 1.698, 16.771], [0.081, 10.307, 15.371], [9.208, 7.986, 16.238], [1.583, 8.157, 15.638], [9.114, 1.046, 20.52], [6.397, 9.038, 13.107], [3.43, 4.021, 15.498], [2.089, 9.998, 19.002], [7.632, 6.135, 13.296], [0.676, 6.152, 19.296], [9.447, 2.638, 15.268], [6.853, 1.378, 15.365]]}, "structure_after_r2SCAN": {"cell_angstrom": [10.5, 10.5, 30.0], "elements": "Si O O Si Si O O O O Si O O O Si O Si O Si O O O O Si O Si Si Si Si O O Si O O O Si Si Si Si O O O O Si O O O Si O O O O O O O O Si O O O O O O O O O Si O Si O Si O Si O O O Hf O O Hf O Hf Hf Hf O O Hf Hf O Hf O O O Hf O Hf O O O O O Hf Hf O O Hf O Hf O O O O O O Hf Hf O O Hf O O O O O Hf O Hf O O O Hf O Hf O O O Hf Hf O O Hf O O O O O Sm Sm O O O O Sm Sm O O O O Ga O Sm Ga O O Sm", "tags": "01111010111010101101110001110011001101001000010100111111110111100010000121221121212121122221121111212221221111211112212212112222221221121211212111111111111111111111", "positions_angstrom": [[6.169, 8.598, 8.82], [2.345, 10.454, 14.19], [9.872, 3.06, 10.228], [8.354, 9.557, 10.378], [9.569, 4.077, 14.379], [3.147, 6.063, 7.061], [3.808, 6.219, 10.987], [7.966, 6.501, 6.318], [5.125, 8.237, 10.009], [1.652, 4.276, 15.918], [6.725, 2.562, 13.483], [3.481, 0.656, 8.481], [8.352, 5.133, 14.641], [1.668, 5.991, 7.751], [1.684, 5.364, 17.113], [1.436, 3.488, 6.452], [4.687, 9.823, 13.133], [3.733, 0.527, 13.553], [7.749, 8.847, 9.011], [4.398, 1.456, 14.695], [5.093, 1.236, 10.477], [1.298, 7.301, 11.667], [9.06, 3.06, 6.798], [9.16, 4.525, 7.442], [2.323, 1.757, 8.668], [10.266, 4.258, 11.272], [5.969, 3.82, 12.897], [2.153, 6.199, 10.78], [2.502, 4.258, 5.439], [5.231, 5.897, 5.661], [8.523, 6.654, 10.077], [0.518, 4.73, 14.875], [0.892, 1.212, 9.19], [1.892, 6.64, 9.231], [5.338, 6.948, 10.952], [10.372, 7.924, 12.104], [6.396, 6.218, 6.805], [1.437, 9.868, 15.35], [6.425, 4.864, 7.742], [9.197, 1.808, 7.831], [9.881, 3.814, 12.785], [5.918, 7.503, 7.66], [6.14, 3.351, 7.165], [2.119, 2.193, 7.116], [5.834, 2.175, 8.235], [2.981, 2.694, 9.885], [3.899, 4.96, 6.088], [5.824, 7.318, 12.419], [10.445, 3.09, 5.857], [4.702, 3.563, 6.416], [3.721, 8.738, 18.816], [3.211, 1.416, 12.277], [1.327, 4.796, 11.112], [5.152, 5.777, 16.625], [6.95, 4.888, 12.183], [3.991, 2.249, 11.137], [4.756, 3.494, 11.828], [9.104, 0.436, 10.038], [7.493, 2.953, 6.282], [5.369, 4.735, 14.168], [9.32, 5.528, 10.89], [6.912, 6.548, 10.207], [9.324, 8.11, 10.721], [9.209, 6.753, 8.649], [0.376, 6.528, 6.83], [5.028, 0.92, 8.899], [7.364, 9.572, 11.591], [9.854, 1.72, 9.313], [5.696, 10.062, 8.399], [9.309, 6.097, 7.2], [1.32, 4.409, 7.812], [4.806, 4.525, 15.653], [7.037, 10.298, 22.806], [7.11, 8.932, 18.746], [1.783, 2.562, 24.572], [5.287, 3.934, 23.096], [9.344, 7.114, 13.092], [9.212, 5.61, 17.322], [3.539, 6.517, 24.199], [1.776, 8.618, 20.885], [1.787, 3.932, 23.099], [5.338, 10.041, 18.718], [8.786, 9.184, 23.099], [7.475, 10.184, 14.233], [5.289, 5.372, 24.623], [8.613, 10.397, 19.023], [8.801, 5.065, 19.183], [7.035, 7.772, 22.615], [0.039, 6.519, 24.199], [0.034, 7.771, 22.615], [8.786, 7.813, 24.572], [5.344, 9.019, 20.915], [10.233, 1.462, 16.603], [5.288, 10.622, 24.622], [1.728, 4.771, 19.062], [1.804, 0.161, 16.775], [7.269, 3.715, 18.958], [8.849, 3.721, 21.0], [1.784, 7.812, 24.574], [8.419, 0.788, 17.196], [1.786, 9.183, 23.1], [7.038, 6.518, 24.198], [3.531, 7.771, 22.616], [1.716, 1.207, 20.697], [0.037, 1.269, 24.197], [0.037, 10.296, 22.809], [0.012, 2.322, 20.442], [7.11, 6.317, 18.726], [-0.056, 3.694, 18.961], [1.342, 2.79, 16.497], [0.033, 2.52, 22.613], [3.157, 6.039, 19.549], [3.846, 0.924, 19.18], [9.0, 8.966, 14.379], [7.023, 7.622, 20.384], [8.787, 10.622, 24.622], [3.53, 2.52, 22.613], [7.169, 2.487, 20.504], [0.038, 5.048, 22.81], [1.787, 10.621, 24.623], [5.315, 0.266, 16.949], [5.284, 2.563, 24.568], [1.794, 3.762, 20.926], [3.743, 7.663, 20.513], [1.79, 5.37, 24.624], [3.537, 1.269, 24.197], [8.784, 2.563, 24.568], [3.537, 5.047, 22.809], [5.284, 7.813, 24.571], [8.787, 3.934, 23.097], [5.243, 3.328, 20.84], [7.038, 1.27, 24.195], [3.536, 10.296, 22.809], [8.707, 9.04, 20.929], [5.396, 6.457, 20.634], [5.286, 9.184, 23.098], [3.386, 2.39, 20.475], [7.032, 2.523, 22.612], [0.0, 1.067, 18.668], [-0.176, 7.794, 20.546], [8.788, 5.372, 24.622], [8.726, 6.488, 20.682], [7.038, 5.049, 22.807], [3.287, 3.437, 18.712], [6.679, 0.862, 19.501], [0.276, 7.241, 17.119], [5.247, 4.958, 18.854], [5.42, 3.258, 16.49], [-0.228, 8.904, 18.824], [7.22, 7.703, 14.336], [10.378, 9.33, 12.831], [7.422, 6.575, 16.382], [3.605, 1.824, 16.762], [-0.129, 10.475, 15.238], [9.013, 8.175, 16.194], [1.362, 8.299, 15.501], [8.85, 1.206, 20.586], [6.31, 9.079, 13.073], [3.204, 4.146, 15.458], [1.833, 10.146, 19.077], [7.562, 6.221, 13.236], [0.401, 6.291, 19.38], [9.295, 2.734, 15.288], [6.746, 1.484, 15.385]]}, "notes_on_the_results": {"known_limit": "Where our DFT code holds a lanthanide's 4f shell in the core, it uses pslibrary's PAW files with an added f projector. That projector was set by agreement with VASP, so a repeat in VASP isn't wholly independent. "}, "run_times": ["melt and quench of 2 cells with the learned potential PET-MAD, 64 runs (164 atoms): 3,313 to 5,301 s each on 4 vCPUs (AMD EPYC, Intel Xeon).", "r²SCAN relaxation in our DFT code, 128 runs (164 atoms): 157 to 1,051 s each on 16 vCPUs (AMD EPYC, Intel Xeon).", "HSE06 single point in our DFT code, 4 runs (164 atoms): 526 to 1,251 s each on 16 vCPUs (AMD EPYC, Intel Xeon)."]}